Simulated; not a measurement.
{"formula": "BaEuInNbO6", "space_group": "F-43m", "property": "effective masses", "method": {"name": "r²SCAN without spin–orbit coupling or phonons, as the bare bands' conductivity masses, averaged over each edge's carriers at 300 K", "program": "The DFT code and BoltzTraP2 26.3.1", "known_error": "We have no test on magnets or on bands as narrow as its holes', whose masses depend strongly on the functional, and whose real carriers often hop as small polarons."}, "notes": ["The distance to the next band is the least at one k-point, among the states within 0.1 eV of the edge.", "A density-of-states mass is that of one band with both spins which would hold as many carriers.", "Spin–orbit coupling on its heavy atoms can change the masses markedly.", "The moments are held in their order, which a real crystal may have lost at 300 K. Another order, even of nearly the same energy, can halve or double a heavy mass.", "r²SCAN puts europium's filled 4f states too high, so the holes here may be theirs where a real crystal's aren't.", "The remaining notes are on the crystal's structure and ground state.", "r²SCAN can make the volume of a compound of divalent Eu 5% too small.", "r²SCAN puts europium's filled 4f states too high, so the real gap may be much wider than r²SCAN's.", "r²SCAN can choose the wrong magnetic order, or give one to a crystal that really has none."], "caution": "Some of these results are doubtful; see the notes after them.", "values": {"electron_mass_mₑ": 2.9, "electron_density_of_states_mass_mₑ": 8.4, "effective_density_of_conduction_states_at_300_K_per_cm3": 6.1e+20, "conduction_bottom_at": "X", "distance_to_the_next_conduction_band_of_its_spin_eV": 0.0, "distance_to_the_conduction_bottom_of_the_other_spin_eV": 0.02, "hole_mass_mₑ": 28, "hole_density_of_states_mass_mₑ": 27, "effective_density_of_valence_states_at_300_K_per_cm3": 3.5e+21, "valence_top_at": "Γ", "distance_to_the_next_valence_band_of_its_spin_eV": 0.0, "distance_to_the_valence_top_of_the_other_spin_eV": "over 3"}, "structure": {"cell": {"a": 8.237}, "sites": [["Ba", "4a", 0, 0, 0], ["Eu", "4b", 0.5, 0.5, 0.5], ["In", "4c", 0.25, 0.25, 0.25], ["Nb", "4d", 0.75, 0.75, 0.75], ["O", "24g", 0.5093, 0.25, 0.25]], "relaxed_in": "r²SCAN", "starting_structure": "a calculated one from the Alexandria database"}, "ground_state": {"method": "r²SCAN", "program": "dft", "energy_above_hull_meV_per_atom": 45, "magnetic_order": "ferromagnetic"}, "notes_on_the_results": {"notes": ["Holes, whose edge lies at Γ: 27.7 mₑ in all directions. Their density-of-states mass, that of one band with both spins which would hold as many carriers as all their valleys do, is 27.1 mₑ. Three bands of one spin meet at the edge, to within 5 meV. The other spin's edge lies about 3.26 eV lower.", "The gap of these bands, 0.89 eV, is well under HSE06's, 2.83, so their edges may be other states than the real ones, or have other shapes."]}, "run_times": {"this_property": ["r²SCAN single point with band energies, 2 runs (10 atoms, 8×8×8 k-mesh, spin-polarised): 22 s (bands at 1 k-point) and 36 s (bands at 20 k-points) on 4 vCPUs (Intel Xeon).", "r²SCAN single point with band energies, 4 runs (10 atoms, 8×8×8 k-mesh, spin-polarised): from 21 s (bands at 223 k-points) to 64 s (bands at 320 k-points) on 16 vCPUs (Intel Xeon), summing to 2.6 min.", "BoltzTraP2, band interpolation and Boltzmann transport (10 atoms, 13 bands, 327 irreducible k-points): 13 s on 4 vCPUs (AMD EPYC).", "Together these used 46 vCPU-minutes."]}}